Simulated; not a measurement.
{"material": "K₀.₅Na₀.₅NbO₃/SrGeO₃ on SrTiO₃(001)", "family": "junctions of perovskite oxides", "design": {"substrate": "SrTiO3", "face": "001", "first": "K0.5Na0.5NbO3", "second": "SrGeO3"}, "junction": "K₀.₅Na₀.₅NbO₃/SrGeO₃ on SrTiO₃(001)", "structure": "perovskite", "substrate": "SrTiO₃", "face": "(001)", "method": {"program": "dft", "version": "0.2.0 for most permittivities and relaxations of superlattices", "settings": "PAW at 520 eV. Each layer is relaxed in r²SCAN as a strained bulk crystal. Its band edges are those of a dielectric-dependent hybrid, which is PBE0 with its share of exact exchange set once to the inverse of the layer's electronic permittivity in r²SCAN. r²SCAN adds the shifts from a finer k-mesh and from spin–orbit coupling. The potentials at the atoms of an r²SCAN superlattice line up the two layers, whose middles are held while the interfaces relax, and the barriers are the mean of its two interfaces'."}, "check_against_measurements": {"summary": "The barrier for holes was compared with five measured junctions (Schafranek et al., 2011; Treske et al., 2015; Baniecki et al., 2017; Kim et al., 2019; Hoffmann et al., 2026), which are too few for a verdict. Two of the five are photoemission values that their authors think 0.3 and 0.4 eV too small, and two more junctions were left out since laboratories disagree. Its mean error was 0.58 eV in a value, more than the measured values' mean size of 0.34 eV, and 0.43 eV in a change between two junctions, which beats predicting no change (0.73 eV) only through one of the five. Two barriers calculated as 1.1 eV were measured as 0.16 and 0.30 eV, and one calculated as −0.54 eV as 0.15 eV. HSE06, which hadn't been chosen beforehand, did better on the same five, with 0.37 eV in a value and 0.16 eV in a change. The barrier for electrons did worse than predicting no change, with a mean error of 1.2 eV on six junctions, whose values were derived from valence offsets and gaps, or from tunnelling fits that their authors call underestimates (Kim et al., 2017 and 2019; Cho et al., 2021). Alloys and the gaps are unchecked.", "properties": {"barrier for holes": {"bar": "missed, with too few cases, an error in a change of 0.43 eV, against a bar of 0.35 and 0.73 for predicting no change, and an error in a value of 0.58 eV, against a bar of 0.17", "least_change_taken_as_resolved": "0.75 eV"}}, "failed": {"barrier for electrons": "an error in a change of 0.83 eV, against a bar of 0.13 and 0.27 for predicting no change"}}, "warnings": "An alloy is one small ordered cell, the interfaces are undoped, and the atoms don't vibrate. Whether a layer could be grown, or would relax its strain, separate or take another structure, is untested. Each bulk layer keeps a centre of inversion, so a ferroelectric is calculated unpolarised. The superlattice's free planes can polarise. In five junctions with a titanate, barring their moves in the plane changed the r²SCAN line-up by up to 0.05 eV. Relaxed in the DFT code's r²SCAN, eleven alloys' lattice constants lay from 0.1% below to 0.8% above the interpolated ones, so an alloy's strains can be out by that much. Two B cations in equal amounts are in rock-salt order, whose gap may be far from a random alloy's. The layers share an AO plane at one interface and a BO₂ plane at the other, and the barriers are the mean of the two. Those planes leave no charge even where the cations' valences differ, so any electron gas is left out.", "definitions": "The barrier for electrons is the second layer's conduction edge less the first's, and that for holes is the first's valence edge less the second's. Of the four methods, the last is the result, and the only one that the check against measurements speaks of. The substrate only sets the lattice in the plane. Strain is positive under tension, against a lattice that in an alloy is interpolated linearly between calculated ones.", "barriers_from_the_first_layer_into_the_second_eV": {"r²SCAN": {"electrons": -0.649, "holes": -0.573}, "HSE06": {"electrons": -0.762, "holes": -0.428}, "dielectric-dependent hybrid": {"electrons": -0.72, "holes": -0.211}, "that hybrid with spin–orbit coupling": {"electrons": -0.693, "holes": -0.211}}, "calculated_alignment": "straddling (type I)", "layers": [{"material": "K₀.₅Na₀.₅NbO₃", "is_an_ordered_model_of_an_alloy": true, "strains_along_the_cell_vectors_in_the_plane_percent": [-0.86, -0.86], "principal_strains_in_the_plane_percent": [-0.86, -0.86], "strain_along_the_growth_percent": 1.18, "mean_bonds_A": {"Nb–O": 1.977}, "mean_B_O_B_angles_degrees": {"in the plane": 167.0, "across the plane": 170.6}, "electronic_permittivity_r2scan": 5.58, "share_of_exact_exchange": 0.179, "orbitals_of_the_edges_r2scan": {"valence": {"O 2p": 0.998}, "conduction": {"O 2p": 0.012, "Nb 4d": 0.988}}, "gap_eV": {"r²SCAN": 2.1, "HSE06": 2.992, "dielectric-dependent hybrid": 3.136, "that hybrid with spin–orbit coupling": 3.11}, "structure_before_relaxing_A": {"symbols": ["O", "O", "O", "O", "O", "O", "O", "O", "O", "O", "O", "O", "Nb", "Nb", "Nb", "Nb", "K", "Na", "K", "Na"], "cell": [[5.524, 0.0, 0.0], [0.0, 5.524, 0.0], [0.0, 0.0, 7.921012]], "positions": [[1.2429, 1.5191, -0.198025], [4.0049, 1.2429, 0.198025], [1.5191, 4.2811, -0.198025], [4.2811, 4.0049, 0.198025], [0.2762, 0.0, 1.980253], [2.4858, 2.762, 1.980253], [1.2429, 1.5191, 4.158531], [4.0049, 1.2429, 3.762481], [1.5191, 4.2811, 4.158531], [4.2811, 4.0049, 3.762481], [-0.2762, 0.0, 5.940759], [3.0382, 2.762, 5.940759], [0.0, 0.0, 0.0], [2.762, 2.762, 0.0], [0.0, 0.0, 3.960506], [2.762, 2.762, 3.960506], [2.762, 0.0, 1.980253], [0.0, 2.762, 1.980253], [2.762, 0.0, 5.940759], [0.0, 2.762, 5.940759]]}, "structure_after_relaxing_A": {"symbols": ["O", "O", "O", "O", "O", "O", "O", "O", "O", "O", "O", "O", "Nb", "Nb", "Nb", "Nb", "K", "Na", "K", "Na"], "cell": [[5.524, 0.0, 0.0], [0.0, 5.524, 0.0], [0.0, 0.0, 7.97265]], "positions": [[1.229805, 1.532204, 7.80668], [4.019545, 1.257554, 0.00034], [1.504455, 4.266446, 7.972309], [4.294195, 3.991796, 0.165969], [0.086531, 0.139496, 1.993162], [2.622087, 2.675899, 1.993162], [1.229805, 1.532204, 4.152294], [4.019545, 1.257554, 3.985984], [1.504455, 4.266446, 3.986665], [4.294195, 3.991796, 3.820356], [5.437469, -0.139496, 5.979487], [2.901913, 2.848101, 5.979487], [-0.0, 0.0, 0.0], [2.762, 2.762, 0.0], [-0.0, 0.0, 3.986325], [2.762, 2.762, 3.986325], [2.787848, -0.02588, 1.993162], [0.032232, 2.729643, 1.993162], [2.736152, 0.02588, 5.979487], [-0.032232, 2.794357, 5.979487]]}}, {"material": "SrGeO₃", "is_an_ordered_model_of_an_alloy": false, "strains_along_the_cell_vectors_in_the_plane_percent": [2.71, 2.71], "principal_strains_in_the_plane_percent": [2.71, 2.71], "strain_along_the_growth_percent": -1.91, "mean_bonds_A": {"Ge–O": 1.927}, "mean_B_O_B_angles_degrees": {"in the plane": 174.7, "across the plane": 171.5}, "electronic_permittivity_r2scan": 4.57, "share_of_exact_exchange": 0.219, "orbitals_of_the_edges_r2scan": {"valence": {"O 2p": 0.999}, "conduction": {"O 2s": 0.176, "O 2p": 0.274, "Ge 4s": 0.545}}, "gap_eV": {"r²SCAN": 0.878, "HSE06": 1.802, "dielectric-dependent hybrid": 2.205, "that hybrid with spin–orbit coupling": 2.206}, "structure_before_relaxing_A": {"symbols": ["O", "O", "O", "O", "O", "O", "O", "O", "O", "O", "O", "O", "Ge", "Ge", "Ge", "Ge", "Sr", "Sr", "Sr", "Sr"], "cell": [[5.524, 0.0, 0.0], [0.0, 5.524, 0.0], [0.0, 0.0, 7.484738]], "positions": [[1.2429, 1.5191, -0.18711], [4.0049, 1.2429, 0.18711], [1.5191, 4.2811, -0.18711], [4.2811, 4.0049, 0.18711], [0.276213, 0.0, 1.871184], [2.485787, 2.762, 1.871184], [1.2429, 1.5191, 3.929479], [4.0049, 1.2429, 3.555259], [1.5191, 4.2811, 3.929479], [4.2811, 4.0049, 3.555259], [-0.276213, 0.0, 5.613553], [3.038213, 2.762, 5.613553], [0.0, 0.0, 0.0], [2.762, 2.762, 0.0], [0.0, 0.0, 3.742369], [2.762, 2.762, 3.742369], [2.762, 0.0, 1.871184], [0.0, 2.762, 1.871184], [2.762, 0.0, 5.613553], [0.0, 2.762, 5.613553]]}, "structure_after_relaxing_A": {"symbols": ["O", "O", "O", "O", "O", "O", "O", "O", "O", "O", "O", "O", "Ge", "Ge", "Ge", "Ge", "Sr", "Sr", "Sr", "Sr"], "cell": [[5.524, 0.0, 0.0], [0.0, 5.524, 0.0], [0.0, 0.0, 7.460785]], "positions": [[1.381008, 1.380993, 7.370577], [4.143008, 1.381007, 0.090207], [1.380992, 4.142993, 7.370577], [4.142992, 4.143007, 0.090207], [0.1378, -4e-06, 1.865196], [2.6242, 2.761996, 1.865196], [1.381008, 1.380993, 3.8206], [4.143008, 1.381007, 3.640185], [1.380992, 4.142993, 3.8206], [4.142992, 4.143007, 3.640185], [5.3862, 4e-06, 5.595589], [2.8998, 2.762004, 5.595589], [0.0, -0.0, -0.0], [2.762, 2.762, -0.0], [0.0, -0.0, 3.730392], [2.762, 2.762, 3.730392], [2.754228, 5e-06, 1.865196], [0.007772, 2.762005, 1.865196], [2.769772, -5e-06, 5.595589], [-0.007772, 2.761995, 5.595589]]}}], "superlattice": {"thicknesses_A": {"K₀.₅Na₀.₅NbO₃": 21.9, "SrGeO₃": 24.2}, "atoms_held": [1, 3, 6, 8, 11, 14, 17, 20, 23, 26, 29, 31, 34, 36, 39, 42, 45, 48, 51, 53, 56, 59, 63, 66, 70, 73, 76, 79, 82, 85, 89, 92, 95, 98, 102, 105, 108, 111, 115, 118], "structure_before_relaxing_A": {"symbols": ["O", "O", "O", "O", "O", "O", "O", "O", "O", "O", "O", "O", "O", "O", "O", "O", "O", "O", "O", "O", "O", "O", "O", "O", "O", "O", "O", "O", "O", "O", "O", "O", "O", "Nb", "Nb", "Nb", "Nb", "Nb", "Nb", "Nb", "Nb", "Nb", "Nb", "Nb", "K", "K", "K", "Na", "Na", "Na", "K", "K", "Na", "Na", "Na", "O", "O", "O", "O", "O", "O", "O", "O", "O", "O", "O", "O", "O", "O", "O", "O", "O", "O", "O", "O", "O", "O", "O", "O", "O", "O", "O", "O", "O", "O", "O", "O", "O", "O", "O", "O", "O", "O", "O", "Ge", "Ge", "Ge", "Ge", "Ge", "Ge", "Ge", "Ge", "Ge", "Ge", "Ge", "Ge", "Ge", "Sr", "Sr", "Sr", "Sr", "Sr", "Sr", "Sr", "Sr", "Sr", "Sr", "Sr", "Sr", "Sr"], "cell": [[5.524, 0.0, 0.0], [0.0, 5.524, 0.0], [0.0, 0.0, 46.172339]], "positions": [[1.229805, 1.532204, 46.006369], [1.229805, 1.532204, 7.80668], [1.229805, 1.532204, 15.77933], [4.019545, 1.257554, 7.97299], [4.019545, 1.257554, 15.94564], [1.504455, 4.266446, 46.171998], [1.504455, 4.266446, 7.972309], [1.504455, 4.266446, 15.944959], [4.294195, 3.991796, 8.138619], [4.294195, 3.991796, 16.111269], [0.086531, 0.139496, 1.993162], [0.086531, 0.139496, 9.965812], [0.086531, 0.139496, 17.938462], [2.622087, 2.675899, 1.993162], [2.622087, 2.675899, 9.965812], [2.622087, 2.675899, 17.938462], [1.229805, 1.532204, 4.152294], [1.229805, 1.532204, 12.124944], [1.229805, 1.532204, 20.097594], [4.019545, 1.257554, 3.985984], [4.019545, 1.257554, 11.958634], [4.019545, 1.257554, 19.931284], [1.504455, 4.266446, 3.986665], [1.504455, 4.266446, 11.959315], [1.504455, 4.266446, 19.931965], [4.294195, 3.991796, 3.820356], [4.294195, 3.991796, 11.793006], [4.294195, 3.991796, 19.765656], [5.437469, 5.384504, 5.979487], [5.437469, 5.384504, 13.952137], [2.901913, 2.848101, 5.979487], [2.901913, 2.848101, 13.952137], [2.901913, 2.848101, 21.924787], [0.0, 0.0, 0.0], [0.0, 0.0, 7.97265], [0.0, 0.0, 15.9453], [2.762, 2.762, 7.97265], [2.762, 2.762, 15.9453], [0.0, 0.0, 3.986325], [0.0, 0.0, 11.958975], [0.0, 0.0, 19.931625], [2.762, 2.762, 3.986325], [2.762, 2.762, 11.958975], [2.762, 2.762, 19.931625], [2.787848, 5.49812, 1.993162], [2.787848, 5.49812, 9.965812], [2.787848, 5.49812, 17.938462], [0.032232, 2.729643, 1.993162], [0.032232, 2.729643, 9.965812], [0.032232, 2.729643, 17.938462], [2.736152, 0.02588, 5.979487], [2.736152, 0.02588, 13.952137], [5.491768, 2.794357, 5.979487], [5.491768, 2.794357, 13.952137], [5.491768, 2.794357, 21.924787], [1.381008, 1.380993, 23.699776], [1.381008, 1.380993, 31.160561], [1.381008, 1.380993, 38.621346], [4.143008, 1.381007, 23.880191], [4.143008, 1.381007, 31.340976], [4.143008, 1.381007, 38.801761], [4.143008, 1.381007, 0.090207], [1.380992, 4.142993, 23.699776], [1.380992, 4.142993, 31.160561], [1.380992, 4.142993, 38.621346], [4.142992, 4.143007, 23.880191], [4.142992, 4.143007, 31.340976], [4.142992, 4.143007, 38.801761], [4.142992, 4.143007, 0.090207], [0.1378, 5.523996, 25.65518], [0.1378, 5.523996, 33.115965], [0.1378, 5.523996, 40.57675], [2.6242, 2.761996, 25.65518], [2.6242, 2.761996, 33.115965], [2.6242, 2.761996, 40.57675], [1.381008, 1.380993, 27.610584], [1.381008, 1.380993, 35.071369], [1.381008, 1.380993, 42.532154], [4.143008, 1.381007, 27.430169], [4.143008, 1.381007, 34.890954], [4.143008, 1.381007, 42.351739], [1.380992, 4.142993, 27.610584], [1.380992, 4.142993, 35.071369], [1.380992, 4.142993, 42.532154], [4.142992, 4.143007, 27.430169], [4.142992, 4.143007, 34.890954], [4.142992, 4.143007, 42.351739], [5.3862, 4e-06, 21.924788], [5.3862, 4e-06, 29.385573], [5.3862, 4e-06, 36.846358], [5.3862, 4e-06, 44.307143], [2.8998, 2.762004, 29.385573], [2.8998, 2.762004, 36.846358], [2.8998, 2.762004, 44.307143], [0.0, 0.0, 23.789984], [0.0, 0.0, 31.250769], [0.0, 0.0, 38.711554], [2.762, 2.762, 23.789984], [2.762, 2.762, 31.250769], [2.762, 2.762, 38.711554], [2.762, 2.762, 0.0], [0.0, 0.0, 27.520376], [0.0, 0.0, 34.981161], [0.0, 0.0, 42.441946], [2.762, 2.762, 27.520376], [2.762, 2.762, 34.981161], [2.762, 2.762, 42.441946], [2.754228, 5e-06, 25.65518], [2.754228, 5e-06, 33.115965], [2.754228, 5e-06, 40.57675], [0.007772, 2.762005, 25.65518], [0.007772, 2.762005, 33.115965], [0.007772, 2.762005, 40.57675], [2.769772, 5.523995, 21.924788], [2.769772, 5.523995, 29.385573], [2.769772, 5.523995, 36.846358], [2.769772, 5.523995, 44.307143], [5.516228, 2.761995, 29.385573], [5.516228, 2.761995, 36.846358], [5.516228, 2.761995, 44.307143]]}, "structure_after_relaxing_A": {"symbols": ["O", "O", "O", "O", "O", "O", "O", "O", "O", "O", "O", "O", "O", "O", "O", "O", "O", "O", "O", "O", "O", "O", "O", "O", "O", "O", "O", "O", "O", "O", "O", "O", "O", "Nb", "Nb", "Nb", "Nb", "Nb", "Nb", "Nb", "Nb", "Nb", "Nb", "Nb", "K", "K", "K", "Na", "Na", "Na", "K", "K", "Na", "Na", "Na", "O", "O", "O", "O", "O", "O", "O", "O", "O", "O", "O", "O", "O", "O", "O", "O", "O", "O", "O", "O", "O", "O", "O", "O", "O", "O", "O", "O", "O", "O", "O", "O", "O", "O", "O", "O", "O", "O", "O", "Ge", "Ge", "Ge", "Ge", "Ge", "Ge", "Ge", "Ge", "Ge", "Ge", "Ge", "Ge", "Ge", "Sr", "Sr", "Sr", "Sr", "Sr", "Sr", "Sr", "Sr", "Sr", "Sr", "Sr", "Sr", "Sr"], "cell": [[5.524, 0.0, 0.0], [0.0, 5.524, 0.0], [0.0, 0.0, 46.172339]], "positions": [[1.410576, 1.406725, 46.117625], [1.229805, 1.532204, 7.80668], [1.208889, 1.570776, 15.777831], [4.019545, 1.257554, 7.97299], [4.028169, 1.285517, 15.953724], [1.404197, 4.105856, 46.160617], [1.504455, 4.266446, 7.972309], [1.525771, 4.303647, 15.948836], [4.294195, 3.991796, 8.138619], [4.289999, 4.015332, 16.110819], [0.060882, 0.043711, 2.024254], [0.086531, 0.139496, 9.965812], [0.084469, 0.148321, 17.946976], [2.675097, 2.719317, 1.974215], [2.622087, 2.675899, 9.965812], [2.608091, 2.684624, 17.947189], [1.227797, 1.505311, 4.119457], [1.229805, 1.532204, 12.124944], [1.153009, 1.594154, 20.07814], [3.990421, 1.194969, 3.986895], [4.019545, 1.257554, 11.958634], [3.892214, 1.136171, 19.965169], [1.5132, 4.246061, 4.000588], [1.504455, 4.266446, 11.959315], [1.57804, 4.349908, 19.994871], [4.342956, 3.931071, 3.865152], [4.294195, 3.991796, 11.793006], [4.344335, 3.923017, 19.755087], [5.43889, 5.370185, 5.989522], [5.437469, 5.384504, 13.952137], [2.888224, 2.830645, 5.97865], [2.901913, 2.848101, 13.952137], [2.888829, 2.821957, 21.899228], [-0.001993, 0.004581, 0.115591], [0.0, 0.0, 7.97265], [0.008882, -0.071746, 15.951932], [2.762, 2.762, 7.97265], [2.74973, 2.692745, 15.941382], [-0.00887, 0.072597, 4.046679], [0.0, 0.0, 11.958975], [0.07389, 0.032142, 19.948915], [2.788466, 2.839197, 3.931209], [2.762, 2.762, 11.958975], [2.849045, 2.758795, 19.93609], [2.764886, 5.528816, 1.969596], [2.787848, 5.49812, 9.965812], [2.811726, 5.471695, 17.92526], [0.043573, 2.811099, 1.958332], [0.032232, 2.729643, 9.965812], [0.077241, 2.6964, 17.918452], [2.730512, 0.038176, 5.988797], [2.736152, 0.02588, 13.952137], [5.51633, 2.846297, 5.97751], [5.491768, 2.794357, 13.952137], [5.550108, 2.78697, 22.12306], [1.386684, 1.373929, 23.653955], [1.381008, 1.380993, 31.160561], [1.380459, 1.380182, 38.620255], [4.133445, 1.373962, 23.824085], [4.143008, 1.381007, 31.340976], [4.144058, 1.380051, 38.792018], [4.12845, 1.41608, 0.040545], [1.386449, 4.147447, 23.732171], [1.380992, 4.142993, 31.160561], [1.380589, 4.143711, 38.630667], [4.118742, 4.167284, 23.895542], [4.142992, 4.143007, 31.340976], [4.144304, 4.143607, 38.80036], [4.130906, 4.101177, 0.085239], [0.130672, 5.568403, 25.646138], [0.1378, 5.523996, 33.115965], [0.122332, 5.538417, 40.567703], [2.631105, 2.716744, 25.646698], [2.6242, 2.761996, 33.115965], [2.64154, 2.747481, 40.573905], [1.381771, 1.380948, 27.623229], [1.381008, 1.380993, 35.071369], [1.383524, 1.381384, 42.520951], [4.144499, 1.382452, 27.444615], [4.143008, 1.381007, 34.890954], [4.142483, 1.380895, 42.383705], [1.38216, 4.14436, 27.583739], [1.380992, 4.142993, 35.071369], [1.383194, 4.142502, 42.495889], [4.144608, 4.142623, 27.409287], [4.142992, 4.143007, 34.890954], [4.142656, 4.142168, 42.357255], [5.419609, -0.086137, 21.90206], [5.387705, -0.014566, 29.383465], [5.3862, 4e-06, 36.846358], [5.449556, -0.021514, 44.259804], [2.898306, 2.777119, 29.383286], [2.8998, 2.762004, 36.846358], [2.856768, 2.789303, 44.315772], [0.000979, -0.001869, 23.779939], [0.0, 0.0, 31.250769], [-0.001666, 0.00109, 38.702834], [2.765295, 2.770361, 23.779866], [2.762, 2.762, 31.250769], [2.76381, 2.7604, 38.710923], [2.761218, 2.758482, 0.088576], [-0.001219, 0.004226, 27.513317], [0.0, 0.0, 34.981161], [-4.5e-05, -0.002205, 42.415201], [2.761998, 2.760057, 27.513154], [2.762, 2.762, 34.981161], [2.760205, 2.762704, 42.449686], [2.750876, 0.00754, 25.662368], [2.754228, 5e-06, 33.115965], [2.754019, 0.000883, 40.568181], [0.005248, 2.7601, 25.617363], [0.007772, 2.762005, 33.115965], [0.00842, 2.760215, 40.569332], [2.782773, 5.529084, 22.047925], [2.769098, 5.521784, 29.381634], [2.769772, 5.523995, 36.846358], [2.767182, 5.519569, 44.279891], [5.51689, 2.765193, 29.375644], [5.516228, 2.761995, 36.846358], [5.517911, 2.764498, 44.288204]]}}, "run_times": ["r²SCAN relaxation of a strained layer in the DFT code, 4 runs (20 atoms): 21 to 44 s each on 16 vCPUs (AMD EPYC, Intel Xeon).", "r²SCAN bands and permittivity of a strained layer in the DFT code, 2 runs (20 atoms): 180 to 182 s each on 16 vCPUs (Intel Xeon).", "r²SCAN, HSE06, dielectric-dependent hybrid and spin–orbit levels of a strained layer in the DFT code, 2 runs (20 atoms): 83 to 89 s each on 16 vCPUs (AMD EPYC).", "r²SCAN relaxation of the superlattice (120 atoms): 351 s on 16 vCPUs (Intel Xeon)."]}